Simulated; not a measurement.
{"formula": "GeN2", "space_group": "Pa-3", "property": "electric field gradients and quadrupole couplings", "method": {"name": "r²SCAN", "program": "dft", "known_error": "In our tests on 74 crystals, 83 quadrupole couplings of various elements lay typically 10% from the measured ones, and within 25% four times in five, though small ones can be far off."}, "notes": ["The gradients are for atoms at rest. Vzz is the tensor's principal value of largest size. A coupling is the size of eQVzz/h, for the isotope's tabulated quadrupole moment Q (Stone, IAEA, INDC(NDS)-0833, 2021).", "The remaining notes are on the crystal's structure and ground state.", "The gap in r²SCAN is typically 20 to 30% too narrow, by our tests."], "values": {"sites": {"Ge": {"Vzz_1e21_V_per_m2": 0.084, "asymmetry": 0.0, "isotope": "73Ge", "quadrupole_coupling_size_MHz": 0.399, "highest_NQR_line_MHz": 0.066}, "N": {"Vzz_1e21_V_per_m2": 8.42, "asymmetry": 0.0, "Vzz_axis": "along ⟨111⟩ (towards a neighbouring N)", "isotope": "14N", "quadrupole_coupling_size_MHz": 4.16, "highest_NQR_line_MHz": 3.12}}}, "structure": {"cell": {"a": 4.678}, "sites": [["Ge", "4a", 0, 0, 0], ["N", "8c", 0.4103, 0.4103, 0.4103]], "relaxed_in": "r²SCAN", "starting_structure": "a calculated one from the Open Quantum Materials Database"}, "ground_state": {"method": "r²SCAN", "program": "dft", "energy_above_hull_meV_per_atom": 325, "magnetic_order": "none"}, "notes_on_the_results": {"notes": ["By Löwdin's projections, N's p orbital along the axis of Vzz holds 1.08 electrons, and the two across it 1.50 each on average. These counts move charge from anions to cations, so they compare only between sites with like neighbours, and to about 0.03 electron. They can explain a change of tens of percent in a gradient, but no smaller one."]}, "run_times": {"this_property": ["r²SCAN single point with electric field gradients (12 atoms, 432 k-points): 5 s on 4 vCPUs (Intel Xeon).", "r²SCAN single point (12 atoms, 432 k-points): 7 s on 4 vCPUs (Intel Xeon).", "Together these used 48 vCPU-seconds."]}}